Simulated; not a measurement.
{"formula": "C21H10BrClMnNO4", "space_group": "P-1", "property": "electric field gradients and quadrupole couplings", "method": {"name": "r²SCAN+rVV10", "program": "dft", "known_error": "In our tests on 74 crystals, 83 quadrupole couplings of various elements lay typically 10% from the measured ones, and within 25% four times in five, though small ones can be far off."}, "notes": ["The gradients are for atoms at rest. Vzz is the tensor's principal value of largest size. A coupling is the size of eQVzz/h, for the isotope's tabulated quadrupole moment Q (Stone, IAEA, INDC(NDS)-0833, 2021). A site's number counts its element's sites in the structure's order.", "Our tests had no ²H, and no ¹⁴N in a molecule. Where water or a CH₃, NH₃ or NH₄ group turns, a measured coupling is an average, and can be far smaller."], "caution": "Some of these results are doubtful; see the notes after them.", "structure": {"cell": {"a": 7.675, "b": 8.319, "c": 16.257, "alpha": 76.98, "beta": 75.53, "gamma": 68.6}, "sites": [["N", "2i", 0.2186, 0.2921, 0.2573], ["H", "2i", -0.0104, 0.8509, 0.9215], ["H", "2i", 0.0407, 0.2224, 0.6086], ["H", "2i", 0.0761, 0.3017, 0.8045], ["H", "2i", 0.0582, 0.801, 0.6312], ["H", "2i", 0.174, 0.0943, 0.9314], ["H", "2i", 0.1951, 0.6055, 0.2833], ["H", "2i", 0.2672, 0.6375, 0.8238], ["H", "2i", 0.2953, 0.6278, 0.5232], ["H", "2i", 0.3809, 0.8416, 0.0521], ["H", "2i", 0.4633, 0.6376, 0.1816], ["Mn", "2i", 0.3876, 0.0382, 0.2812], ["C", "2i", 0.001, 0.3327, 0.8676], ["C", "2i", 0.0554, 0.2135, 0.9411], ["C", "2i", 0.036, 0.7564, 0.9764], ["C", "2i", 0.0438, 0.349, 0.6136], ["C", "2i", 0.0523, 0.6764, 0.6251], ["C", "2i", 0.0829, 0.3915, 0.319], ["C", "2i", 0.0879, 0.5541, 0.3255], ["C", "2i", 0.1478, 0.5138, 0.1214], ["C", "2i", 0.1809, 0.4162, 0.5601], ["C", "2i", 0.1908, 0.6009, 0.9628], ["C", "2i", 0.1858, 0.5791, 0.5648], ["C", "2i", 0.2418, 0.3578, 0.1766], ["C", "2i", 0.242, 0.4836, 0.0363], ["C", "2i", 0.2763, -0.0086, 0.3897], ["C", "2i", 0.3014, 0.5519, 0.883], ["C", "2i", 0.3958, 0.2401, 0.1206], ["C", "2i", 0.3941, 0.3233, 0.0324], ["C", "2i", 0.4522, 0.3967, 0.8797], ["C", "2i", 0.4401, 0.9123, 0.6823], ["C", "2i", 0.5005, 0.279, 0.954], ["C", "2i", 0.4725, 0.1877, 0.7136], ["O", "2i", 0.21, 0.9544, 0.4599], ["O", "2i", 0.3289, 0.8843, 0.6566], ["O", "2i", 0.3888, 0.3346, 0.7089], ["O", "2i", 0.496, 0.0966, 0.153], ["Br", "2i", 0.1505, 0.9619, 0.2275], ["Cl", "2i", 0.3555, 0.2913, 0.488]], "relaxed_in": "r²SCAN+rVV10", "starting_structure": "a measured one from the Crystallography Open Database"}, "values": {"sites": {"N": {"Vzz_1e21_V_per_m2": -5.42, "asymmetry": 0.11, "isotope": "14N", "quadrupole_coupling_size_MHz": 2.68, "highest_NQR_line_MHz": 2.08}, "H1": {"Vzz_1e21_V_per_m2": 2.73, "asymmetry": 0.06, "isotope": "2H", "quadrupole_coupling_size_MHz": 0.189, "highest_NQR_line_MHz": 0.144}, "H2": {"Vzz_1e21_V_per_m2": 2.84, "asymmetry": 0.06, "isotope": "2H", "quadrupole_coupling_size_MHz": 0.197, "highest_NQR_line_MHz": 0.15}, "H3": {"Vzz_1e21_V_per_m2": 2.87, "asymmetry": 0.06, "isotope": "2H", "quadrupole_coupling_size_MHz": 0.199, "highest_NQR_line_MHz": 0.152}, "H4": {"Vzz_1e21_V_per_m2": 2.84, "asymmetry": 0.05, "isotope": "2H", "quadrupole_coupling_size_MHz": 0.196, "highest_NQR_line_MHz": 0.15}, "H5": {"Vzz_1e21_V_per_m2": 2.82, "asymmetry": 0.06, "isotope": "2H", "quadrupole_coupling_size_MHz": 0.195, "highest_NQR_line_MHz": 0.149}, "H6": {"Vzz_1e21_V_per_m2": 2.86, "asymmetry": 0.06, "isotope": "2H", "quadrupole_coupling_size_MHz": 0.197, "highest_NQR_line_MHz": 0.151}, "H7": {"Vzz_1e21_V_per_m2": 2.8, "asymmetry": 0.05, "isotope": "2H", "quadrupole_coupling_size_MHz": 0.194, "highest_NQR_line_MHz": 0.148}, "H8": {"Vzz_1e21_V_per_m2": 2.87, "asymmetry": 0.06, "isotope": "2H", "quadrupole_coupling_size_MHz": 0.199, "highest_NQR_line_MHz": 0.152}, "H9": {"Vzz_1e21_V_per_m2": 2.83, "asymmetry": 0.04, "isotope": "2H", "quadrupole_coupling_size_MHz": 0.196, "highest_NQR_line_MHz": 0.149}, "H10": {"Vzz_1e21_V_per_m2": 2.89, "asymmetry": 0.04, "isotope": "2H", "quadrupole_coupling_size_MHz": 0.2, "highest_NQR_line_MHz": 0.152}, "Mn": {"Vzz_1e21_V_per_m2": 3.23, "asymmetry": 0.97, "isotope": "55Mn", "quadrupole_coupling_size_MHz": 25.8, "highest_NQR_line_MHz": 6.86}, "C1": {"Vzz_1e21_V_per_m2": 3.48, "asymmetry": 0.14}, "C2": {"Vzz_1e21_V_per_m2": 3.1, "asymmetry": 0.16}, "C3": {"Vzz_1e21_V_per_m2": 3.4, "asymmetry": 0.2}, "C4": {"Vzz_1e21_V_per_m2": 2.63, "asymmetry": 0.22}, "C5": {"Vzz_1e21_V_per_m2": 2.96, "asymmetry": 0.22}, "C6": {"Vzz_1e21_V_per_m2": -2.66, "asymmetry": 0.21}, "C7": {"Vzz_1e21_V_per_m2": 2.72, "asymmetry": 0.18}, "C8": {"Vzz_1e21_V_per_m2": 1.85, "asymmetry": 0.88}, "C9": {"Vzz_1e21_V_per_m2": -3.6, "asymmetry": 0.58}, "C10": {"Vzz_1e21_V_per_m2": 2.8, "asymmetry": 0.04}, "C11": {"Vzz_1e21_V_per_m2": 2.66, "asymmetry": 0.23}, "C12": {"Vzz_1e21_V_per_m2": 2.46, "asymmetry": 0.45}, "C13": {"Vzz_1e21_V_per_m2": 3.42, "asymmetry": 0.13}, "C14": {"Vzz_1e21_V_per_m2": -6.6, "asymmetry": 0.02}, "C15": {"Vzz_1e21_V_per_m2": 3.48, "asymmetry": 0.15}, "C16": {"Vzz_1e21_V_per_m2": 4.07, "asymmetry": 0.46}, "C17": {"Vzz_1e21_V_per_m2": 2.07, "asymmetry": 0.54}, "C18": {"Vzz_1e21_V_per_m2": 3.13, "asymmetry": 0.16}, "C19": {"Vzz_1e21_V_per_m2": -6.45, "asymmetry": 0.05}, "C20": {"Vzz_1e21_V_per_m2": 3.55, "asymmetry": 0.06}, "C21": {"Vzz_1e21_V_per_m2": -6.71, "asymmetry": 0.03}, "O1": {"Vzz_1e21_V_per_m2": -0.81, "asymmetry": 0.49, "isotope": "17O", "quadrupole_coupling_size_MHz": 0.504, "highest_NQR_line_MHz": 0.145}, "O2": {"Vzz_1e21_V_per_m2": 0.86, "asymmetry": 0.88, "isotope": "17O", "quadrupole_coupling_size_MHz": 0.53, "highest_NQR_line_MHz": 0.143}, "O3": {"Vzz_1e21_V_per_m2": -0.95, "asymmetry": 0.24, "isotope": "17O", "quadrupole_coupling_size_MHz": 0.59, "highest_NQR_line_MHz": 0.175}, "O4": {"Vzz_1e21_V_per_m2": -12.7, "asymmetry": 0.19, "isotope": "17O", "quadrupole_coupling_size_MHz": 7.86, "highest_NQR_line_MHz": 2.34}, "Br": {"Vzz_1e21_V_per_m2": 32.8, "asymmetry": 0.01, "isotope": "79Br", "quadrupole_coupling_size_MHz": 245, "highest_NQR_line_MHz": 123}, "Cl": {"Vzz_1e21_V_per_m2": 34.5, "asymmetry": 0.15, "Vzz_axis": "towards a neighbouring C", "isotope": "35Cl", "quadrupole_coupling_size_MHz": 68.2, "highest_NQR_line_MHz": 34.2}}}, "ground_state": {"method": "r²SCAN+rVV10", "program": "dft", "energy_above_hull_meV_per_atom": 313, "magnetic_order": "none"}, "notes_on_the_results": {"notes": ["By Löwdin's projections, Cl's p orbital along the axis of Vzz holds 1.27 electrons, and the two across it 1.93 each on average. These counts move charge from anions to cations, so they compare only between sites with like neighbours, and to about 0.03 electron. In our tests such counts followed large changes of a gradient, but not always those of about 10%.", "Where the asymmetry is near 1, Vzz's sign and axis say little.", "The remaining notes are on the crystal's structure and ground state.", "Its volume ends 8% smaller than in the measured structure from which it began. The calculation leaves out thermal and zero-point expansion.", "In our tests on crystals of molecules, so narrow a gap in r²SCAN+rVV10 was typically 25 to 40% narrower than HSE06's."]}, "run_times": {"this_property": ["r²SCAN+rVV10 single point with electric field gradients (78 atoms, 40 k-points): 72 s on 16 vCPUs (Intel Xeon).", "r²SCAN+rVV10 single point (78 atoms, 40 k-points): 42 s on 16 vCPUs (AMD EPYC).", "Together these used 30 vCPU-minutes."]}}